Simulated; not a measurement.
{"fragment": "Ti(CH3CH(CH2)CH3)Cl3", "formula": "TiC4H9Cl3", "abbreviations": {"CH3CH(CH2)CH3": "isobutyl, C4H9"}, "face": "Al₃Ti(110)", "about": "Part of a network of reactions for the thermal atomic layer deposition of Al3Ti on itself. The slab was cut from the crystal at rev-vdW-DF2's lattice (a = 3.833, c = 8.610 Å), and is 8.1 Å thick, with its lowest 57% of atoms held and Al outermost. In rev-vdW-DF2 it had the lowest surface energy of 23 endings of 9 low-index faces that aren't polar, each in its smallest cell, at chemical potentials midway between those of the film's equilibria with its two neighbouring solids. In rev-vdW-DF2's tests of this slab with Cl, CO and an adatom, a finer k-mesh than the energies' moved an energy of adsorption by up to 0.03 eV (1.9%), a wider cell (where the site was the same) by 0.007 eV (0.5%), and more held layers by 0.07 eV (4.5%), where the percentages are of those energies' mean size.", "method": "Plane-wave PAW DFT. rev-vdW-DF2 made the structures and vibrations, from starts that learned potentials proposed, and r²SCAN+rVV10, optB88-vdW and RPBE are single points on those structures. optB88-vdW is close kin to rev-vdW-DF2, so their agreement shows little, and RPBE has no dispersion, so it binds large fragments too weakly. A star marks what is adsorbed. Each fragment is alone in its cell on a clean face, where a film that grows is crowded and rough. Energies are electronic, with no zero-point energy unless they say so. The slab is Al66Ti18, with its lowest 48 atoms held, in a cell of 1.40 nm² by 27.5 Å, with a dipole correction. Its k-mesh is 2×2 shifted for structures and 3×3 shifted for energies, which are extrapolated from a Gaussian smearing of 0.2 eV. Each energy had a search for lower electronic states. rev-vdW-DF2's also tested for a magnet, and the other methods have spin only where it found one. Free molecules and solids were relaxed in rev-vdW-DF2 too, in cells and meshes of their own, and each method has one cutoff for them and the slab. Atoms count as bonded within 1.22 times the sum of their covalent radii plus 0.1 Å, and hollows of different stacking aren't told apart. Wavenumbers are with the slab held still, so by the reduced mass the stretch of a bond to one of its atoms is too low, by up to about half where that atom is much the lighter.", "search": "The learned potential PET-MAD relaxed 112 starts, which were made by docking it at random sites. It then tried 96 changes to the lowest. Another learned potential relaxed 144 more starts. DFT relaxed 5 of the proposed structures.", "known_errors": ["Against 9 binding energies of H, O and small molecules on Ru, Rh and Ir, derived from measurements, the mean absolute error was 0.33 eV (29% of the mean size) in rev-vdW-DF2, 0.49 (43%) in r²SCAN+rVV10, 0.33 (29%) in optB88-vdW and 0.29 (25%) in RPBE. In rev-vdW-DF2, all of them were too strong. RPBE's error is mostly that of NH₃ and two alkanes, which it binds too weakly or not at all. In rev-vdW-DF2, 7 differences between them of over 0.2 eV (0.61 on average) were 25% off, and 100% had the right sign. So rev-vdW-DF2 missed our pass mark (0.2 eV and 25%, with differences under 50% off and 85% right in sign). Trends between faces are barely tested. No measured case had a halogen, a precursor or a large ligand, or was on Mo or a compound.", "In all 26 whole reactions that were checked against tabulated enthalpies (of metal halides, carbonyls and RuO₄), all four methods put the way from the gaseous precursor to the film too far uphill, by a mean 1.6 to 1.9 eV a molecule (47% to 57% of the mean size). Their spread doesn't show this error, and how it's shared among the steps is unknown.", "A random 75 early fragments were searched again, about three times as hard and from another seed. In rev-vdW-DF2 that found a state over 0.1 eV lower (3% of a mean formation energy) in 6 of them, by at most 0.8 eV. The larger ones among them had had about 50 to 65 starts on PET-MAD, where later ones have 112."], "first_starts_that_became_something_else_on_PET-MAD": {"Ti(CH3CH(CH2)CH3)Cl2* + Cl*": 3}, "formation_energy_eV": {"reaction": "Ti(solid) + 4 CH4(g) + 3 HCl(g) → Ti(CH3CH(CH2)CH3)Cl3* + 5 H2(g)", "rev-vdW-DF2": -3.33, "r²SCAN+rVV10": -3.34, "optB88-vdW": -3.61, "RPBE": -0.99, "range": "2.62 eV, 93% of their mean size (0.28 eV without RPBE)", "signs": "agree"}, "in_rev-vdW-DF2": {"bonded": "Ti to 4 Al and 1 Ti; C to 1 Al; Cl to 1 Al (×3)", "bonds_to_the_slab_Å": {"Ti1–Ti(s)": [2.74], "Ti1–Al(s)": [2.77, 2.93, 3.0, 3.01], "C2–Al(s)": [2.15], "Cl15–Al(s)": [2.37], "Cl16–Al(s)": [2.38], "Cl17–Al(s)": [2.33]}, "own_bonds_Å": {"Ti1–C2": 2.42, "Ti1–H3": 2.14, "C2–C5": 1.56, "C5–C7": 1.53, "C5–C11": 1.53, "Ti1–Cl15": 2.42, "Ti1–Cl16": 2.44, "Ti1–Cl17": 2.48}, "bader_charge_e": -1.78, "bader_charges_e": {"Ti1": 1.2, "C2": -0.68, "C5": 0.07, "C7": 0.02, "C11": 0.02, "Cl15": -0.75, "Cl16": -0.76, "Cl17": -0.77}, "work_function_eV": {"clean": 4.3, "with_it": 4.34}, "d_band_centre_of_the_bonded_atoms_when_clean_eV": 1.23, "largest_move_of_a_slab_atom_Å": 0.17, "poses_and_their_eV_above_it_on_the_structures_mesh": [["Ti to 4 Al and 1 Ti; C to 1 Al; Cl to 1 Al (×3)", 0.0], ["Ti to 4 Al and 1 Ti; C to 1 Al; Cl to 1 Al (×3)", 0.04], ["Ti to 4 Al and 1 Ti; C to 1 Al; Cl to 1 Al (×3)", 0.06]], "structure_Å": "Ti1 0.00 0.00 1.52; C2 1.58 1.67 2.27; H3 0.93 1.18 3.05; H4 2.53 1.10 2.30; C5 1.86 3.09 2.85; H6 2.48 3.64 2.10; C7 2.71 2.96 4.12; H8 2.16 2.42 4.90; H9 2.96 3.96 4.52; H10 3.65 2.43 3.93; C11 0.61 3.91 3.10; H12 0.00 4.03 2.20; H13 0.88 4.92 3.46; H14 -0.03 3.44 3.87; Cl15 -1.70 1.52 2.33; Cl16 1.70 -1.56 2.31; Cl17 -1.53 -1.76 2.37; Ti(s) -0.05 -0.09 -1.22; Al(s) -1.43 -2.24 0.09; Al(s) 1.33 2.02 0.17; Al(s) 1.36 -2.24 0.05; Al(s) -1.45 2.07 0.04"}, "run_times": ["a search for a fragment's poses with the learned potential PET-MAD (101 atoms): 919 s on 16 vCPUs (AMD EPYC).", "relaxations with a learned potential, and not DFT (101 atoms): 34 s on one shared H100.", "rev-vdW-DF2 relaxation of a slab, 6 runs (84 to 101 atoms): 22 to 235 s each on 16 vCPUs (AMD EPYC, Intel Xeon).", "rev-vdW-DF2 single point on a slab, with a search for lower electronic states, 3 runs (84 to 101 atoms): 15 to 220 s each on 16 vCPUs (AMD EPYC).", "r²SCAN+rVV10 single point on a slab, with a search for lower electronic states, 2 runs (84 to 101 atoms): 85 to 139 s each on 16 vCPUs (AMD EPYC).", "optB88-vdW single point on a slab, with a search for lower electronic states, 2 runs (84 to 101 atoms): 29 to 61 s each on 16 vCPUs (AMD EPYC).", "RPBE single point on a slab, with a search for lower electronic states, 2 runs (84 to 101 atoms): 21 to 206 s each on 16 vCPUs (AMD EPYC, Intel Xeon).", "rev-vdW-DF2 force constants of an adsorbate by finite differences in the DFT code, 3 runs (101 atoms): 532 to 1,623 s each on 16 vCPUs (AMD EPYC, Intel Xeon)."]}